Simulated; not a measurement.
{"material": "amorphous SiO₂/largely crystalline HfO₂ with an oxide layer of 75% Lu and 25% Al", "family": "dipole layers between amorphous silica and largely crystalline hafnia", "design": {"dopant": "Al", "codopant": "Lu", "share": 75}, "added_cations_1e14_per_cm2": {"Al": 1.81, "Lu": 5.44}, "method": "Learned potentials made this structure. NEP89 quenched the two films, and PET-MAD relaxed them, and then, with every mass set to 25 u, melted the middle of the stack at 5000 K, held it at 3200 K for 4.5 ps, cooled it to 1400 K in 9 ps and then to 100 K, and relaxed it. r²SCAN at 500 eV (PAW, Γ point, dipole correction) then relaxed it for up to 12 steps, towards 0.12 eV/Å. Atoms tagged 0 stayed where the potentials put them, and those tagged 2 moved as one body. The undoped stacks' and crystalline oxides' values were calculated beforehand in the DFT code, with the same PAW files. A threshold shift is the vacuum step of a blank, which is the same stack with a layer of HfO₂, less this stack's.", "check_against_measurements": "This method missed its check: for six elements, differences between mean shifts were 0.32 V off, where 0.25 was allowed and predicting no change gives 0.44. That supports a large change's direction, and not its size. The other quantities are unchecked. Measured with Al alone, in other stacks: +40 mV for each 10¹⁴/cm² (Suarez-Segovia et al., IEEE Electron Device Letters), and +0.12 V for 0.56 nm of its oxide (Zheng et al., IEEE Transactions on Electron Devices, 2022). No measured shift was compared for Lu.", "limits": "There is no silicon channel, gate metal or fixed charge, and the layer was put at the interface by hand. The potentials have no explicit long-range electrostatics. PET-MAD's energies favour large dipoles more than r²SCAN's do, so it probably exaggerates differences between layers. The slab's free faces can set its gap. The melt's height is fixed by an assumed volume for each oxide, which the added thickness mostly repeats.", "note": "This is one small glass. Its step scatters from glass to glass by 0.6 to 1.2 V, depending on the layer, so only the mean of many is a prediction. A state's shares are as the DFT code divides it among the atoms, and another division would give other shares.", "zero_of_the_shifts": "The blank only adds HfO₂ to HfO₂, which should shift nothing, yet its vacuum step lies 0.26 ± 0.05 V from that of the stack with no layer, for an unknown cause. So the zero of these shifts is unsure by about that much, and those from the blank were mostly more negative than the measured ones. This layer's mean shift is negative from the blank and positive from the stack with no layer, so the calculation doesn't show which way it moves a threshold.", "threshold_shift_of_all_cells_V": {"mean": -0.116, "standard_error": 0.075, "cells": 128, "mean_from_the_stack_with_no_layer": 0.149}, "r2SCAN": {"vacuum_step_hafnia_less_silica_eV": -0.749, "slab_gap_eV": 3.747, "highest_filled_state_shares": {"O": 0.91, "Si": 0.0, "Hf": 0.04, "Lu": 0.05, "Al": 0.0}, "lowest_empty_state_shares": {"O": 0.54, "Si": 0.03, "Hf": 0.36, "Lu": 0.07, "Al": 0.01}, "threshold_shift_V": -0.277, "largest_force_left_eV_per_angstrom": 0.107, "dopants": {"Al": {"effective_coordination_number": 4.37, "oxygen_bond_angstrom": 1.798, "share_of_its_oxygens_on_Si": 0.56, "share_of_its_oxygens_on_Hf": 0.67}, "Lu": {"effective_coordination_number": 5.16, "oxygen_bond_angstrom": 2.198, "share_of_its_oxygens_on_Si": 0.43, "share_of_its_oxygens_on_Hf": 0.52}}, "Si_O_Si_bridges": 41, "oxygens_on_one_Si": 14, "O_O_bonds": 0}, "structure_from_the_learned_potentials": {"cell_angstrom": [10.5, 10.5, 29.0], "elements": "O Si O Si O O O O O O Si O Si O O O O Si O Si O O O Si O O Si O O O O Si Si Si O O Si O Si O O O O O O O Si Si Si O Si O Si Si O Si O O O O Si O Si Si O O O O O O Si O O Hf O O O O O O O Hf O O Hf O O Hf Hf Hf Hf O O O O O Hf O O O O O Hf O Hf Hf Hf O Hf O Hf Hf O O O Hf O Hf Hf O O O O Hf O O O O O O Hf O O Hf O O Hf O O Hf Hf O O O O O O Lu Lu Lu Lu O O Al O O O O Lu Al O Lu O O", "tags": "10001100010110110101101110011001111100011100111000100111100001000000010011211212221112221112221121211221212112211211211221221222211222112112221111111111111111111111", "positions_angstrom": [[1.477, 3.143, 10.403], [8.499, 0.38, 6.636], [6.005, 5.307, 8.228], [9.253, 5.872, 7.171], [7.923, 6.329, 13.938], [7.089, 3.618, 9.942], [2.183, 1.842, 8.417], [8.112, 10.235, 8.079], [0.698, 2.908, 6.496], [5.923, 9.241, 9.731], [9.8, 2.844, 7.343], [9.394, 6.387, 11.633], [0.983, 1.872, 9.501], [5.594, 0.103, 7.61], [3.216, 2.835, 12.588], [9.028, 2.242, 11.112], [1.512, 9.627, 8.085], [6.363, 8.074, 10.761], [10.091, 1.973, 8.68], [9.308, 7.295, 10.162], [4.601, 4.245, 10.209], [7.318, 10.379, 5.624], [6.9, 1.061, 9.876], [4.842, 5.529, 11.178], [6.165, 8.107, 12.377], [7.854, 5.862, 6.339], [1.434, 7.113, 6.322], [1.815, 9.64, 12.393], [2.643, 8.446, 10.1], [1.994, 0.681, 6.056], [9.397, 4.352, 7.71], [1.458, 8.543, 11.225], [10.102, 1.257, 11.809], [1.757, 3.22, 11.985], [0.07, 6.334, 17.387], [5.554, 6.714, 10.362], [5.011, 2.874, 6.421], [5.503, 6.865, 6.121], [4.252, 7.87, 6.129], [7.936, 8.046, 10.42], [1.421, 7.273, 12.311], [0.595, 0.704, 10.575], [9.069, 6.907, 8.434], [4.816, 9.271, 5.413], [0.089, 8.297, 10.354], [3.378, 5.954, 11.635], [9.424, 6.755, 13.283], [2.5, 8.381, 8.477], [2.096, 2.129, 6.812], [8.59, 2.023, 6.614], [2.22, 5.921, 12.72], [5.71, 4.23, 5.84], [5.738, 3.947, 9.104], [0.38, 2.188, 16.293], [9.705, 8.303, 13.594], [7.422, 2.274, 10.822], [1.274, 4.653, 12.501], [1.685, 7.072, 7.941], [0.053, 6.23, 6.203], [9.991, 10.393, 6.33], [1.025, 9.971, 6.555], [5.637, 5.217, 12.578], [6.66, 10.376, 8.792], [6.28, 5.552, 6.627], [3.852, 8.416, 7.595], [5.303, 1.534, 5.539], [3.381, 3.003, 6.387], [5.571, 2.79, 7.966], [1.128, 8.597, 5.727], [9.44, 0.286, 12.832], [5.718, 0.02, 5.986], [2.946, 6.941, 5.636], [2.259, 9.635, 17.674], [7.431, 6.266, 16.076], [6.323, 9.15, 21.767], [5.214, 8.938, 16.629], [3.814, 1.419, 16.769], [6.32, 3.903, 21.769], [5.604, 6.666, 15.041], [8.073, 3.577, 23.58], [8.072, 8.828, 23.58], [4.57, 5.018, 22.062], [6.427, 3.176, 18.471], [1.141, 10.363, 19.974], [0.56, 8.369, 17.547], [9.821, 9.151, 21.764], [1.079, 1.135, 23.527], [8.071, 10.266, 22.054], [2.684, 5.99, 19.354], [2.902, 9.308, 19.481], [9.969, 0.84, 19.34], [9.824, 1.177, 21.573], [4.573, 1.135, 23.526], [2.819, 3.904, 21.769], [3.97, 7.581, 18.696], [10.464, 6.05, 14.406], [4.573, 10.265, 22.055], [4.605, 10.254, 19.941], [1.07, 3.575, 23.587], [1.545, 1.648, 15.262], [0.266, 9.354, 15.79], [6.322, 6.427, 21.577], [2.821, 7.681, 23.159], [9.381, 2.693, 18.689], [2.821, 2.428, 23.154], [5.782, 1.551, 19.554], [9.822, 2.431, 23.155], [4.127, 2.428, 19.301], [1.271, 5.568, 15.917], [1.067, 8.828, 23.581], [1.072, 5.016, 22.062], [9.706, 4.658, 18.601], [8.042, 0.199, 19.788], [2.824, 1.181, 21.567], [1.535, 7.703, 19.296], [4.281, 7.238, 16.691], [4.567, 3.575, 23.583], [6.352, 6.189, 19.451], [5.21, 0.287, 15.802], [9.825, 3.9, 21.768], [8.065, 1.138, 23.524], [0.978, 4.929, 19.714], [1.078, 6.388, 23.531], [1.07, 10.267, 22.054], [0.571, 3.79, 16.598], [2.826, 6.431, 21.575], [2.82, 9.156, 21.772], [9.821, 6.427, 21.577], [8.073, 6.387, 23.533], [6.889, 8.033, 19.18], [7.49, 9.44, 18.012], [6.32, 1.178, 21.568], [4.573, 8.825, 23.58], [6.323, 7.679, 23.159], [3.035, 5.252, 17.363], [6.339, 0.656, 17.798], [9.822, 7.683, 23.156], [4.55, 5.264, 19.908], [8.13, 5.262, 19.755], [6.32, 2.43, 23.152], [8.074, 5.017, 22.06], [4.572, 6.384, 23.537], [5.874, 6.02, 17.442], [9.568, 9.648, 18.16], [9.414, 1.763, 15.79], [4.712, 0.985, 13.976], [2.151, 7.443, 16.277], [4.474, 3.421, 17.534], [5.302, 2.975, 13.517], [9.033, 10.131, 14.727], [1.457, 8.413, 14.341], [0.771, 2.099, 12.664], [2.909, 9.924, 15.111], [6.232, 6.698, 13.397], [2.638, 6.054, 14.271], [5.865, 3.051, 15.64], [8.376, 4.714, 16.916], [8.102, 7.984, 16.613], [2.638, 0.849, 13.516], [2.288, 0.5, 16.536], [6.672, 2.326, 12.222], [7.582, 2.527, 16.794], [7.213, 0.186, 15.584], [0.862, 1.301, 17.589]]}, "structure_after_r2SCAN": {"cell_angstrom": [10.5, 10.5, 29.0], "elements": "O Si O Si O O O O O O Si O Si O O O O Si O Si O O O Si O O Si O O O O Si Si Si O O Si O Si O O O O O O O Si Si Si O Si O Si Si O Si O O O O Si O Si Si O O O O O O Si O O Hf O O O O O O O Hf O O Hf O O Hf Hf Hf Hf O O O O O Hf O O O O O Hf O Hf Hf Hf O Hf O Hf Hf O O O Hf O Hf Hf O O O O Hf O O O O O O Hf O O Hf O O Hf O O Hf Hf O O O O O O Lu Lu Lu Lu O O Al O O O O Lu Al O Lu O O", "tags": "10001100010110110101101110011001111100011100111000100111100001000000010011211212221112221112221121211221212112211211211221221222211222112112221111111111111111111111", "positions_angstrom": [[1.394, 3.186, 10.345], [8.499, 0.38, 6.636], [6.005, 5.307, 8.228], [9.253, 5.872, 7.171], [7.644, 6.194, 13.744], [7.027, 3.639, 10.006], [2.183, 1.842, 8.417], [8.112, 10.235, 8.079], [0.698, 2.908, 6.496], [5.844, 9.271, 9.687], [9.8, 2.844, 7.343], [9.246, 6.283, 11.483], [0.977, 1.879, 9.479], [5.594, 0.103, 7.61], [3.018, 2.867, 12.543], [8.976, 2.269, 11.038], [1.512, 9.627, 8.085], [6.202, 8.049, 10.665], [10.091, 1.973, 8.68], [9.189, 7.266, 10.105], [4.478, 4.223, 10.066], [7.318, 10.379, 5.624], [6.871, 1.068, 9.865], [4.606, 5.514, 11.033], [5.991, 8.097, 12.27], [7.854, 5.862, 6.339], [1.434, 7.113, 6.322], [1.607, 9.624, 12.307], [2.567, 8.418, 10.098], [1.994, 0.681, 6.056], [9.397, 4.352, 7.71], [1.318, 8.516, 11.154], [10.004, 1.231, 11.707], [1.573, 3.25, 11.936], [-0.377, 6.198, 17.156], [5.283, 6.754, 10.255], [5.011, 2.874, 6.421], [5.503, 6.865, 6.121], [4.252, 7.87, 6.129], [7.77, 7.946, 10.33], [1.273, 7.253, 12.235], [0.575, 0.704, 10.528], [9.069, 6.907, 8.434], [4.816, 9.271, 5.413], [-0.053, 8.298, 10.301], [3.124, 5.849, 11.496], [9.136, 6.664, 13.115], [2.5, 8.381, 8.477], [2.096, 2.129, 6.812], [8.59, 2.023, 6.614], [2.03, 5.883, 12.656], [5.71, 4.23, 5.84], [5.738, 3.947, 9.104], [-0.071, 2.069, 16.062], [9.356, 8.222, 13.377], [7.367, 2.268, 10.835], [1.03, 4.654, 12.441], [1.685, 7.072, 7.941], [0.053, 6.23, 6.203], [9.991, 10.393, 6.33], [1.025, 9.971, 6.555], [5.419, 5.172, 12.399], [6.66, 10.376, 8.792], [6.28, 5.552, 6.627], [3.852, 8.416, 7.595], [5.303, 1.534, 5.539], [3.381, 3.003, 6.387], [5.571, 2.79, 7.966], [1.128, 8.597, 5.727], [9.302, 0.214, 12.647], [5.718, 0.02, 5.986], [2.946, 6.941, 5.636], [1.79, 9.539, 17.422], [7.006, 6.09, 15.848], [5.801, 8.958, 21.444], [4.808, 8.754, 16.474], [3.408, 1.368, 16.505], [5.798, 3.712, 21.446], [5.257, 6.626, 14.793], [7.551, 3.386, 23.256], [7.55, 8.637, 23.257], [4.048, 4.826, 21.739], [5.99, 3.051, 18.272], [0.6, 10.16, 19.657], [0.058, 8.252, 17.32], [9.299, 8.96, 21.441], [0.557, 0.943, 23.204], [7.549, 10.075, 21.731], [2.183, 5.843, 19.076], [2.421, 9.134, 19.192], [9.451, 0.675, 19.052], [9.302, 0.985, 21.25], [4.051, 0.943, 23.203], [2.297, 3.713, 21.446], [3.472, 7.412, 18.409], [10.201, 6.003, 14.192], [4.051, 10.074, 21.732], [4.116, 10.087, 19.622], [0.548, 3.384, 23.264], [1.133, 1.542, 15.073], [-0.143, 9.313, 15.577], [5.8, 6.236, 21.254], [2.299, 7.49, 22.836], [8.866, 2.538, 18.393], [2.299, 2.237, 22.831], [5.279, 1.402, 19.266], [9.3, 2.239, 22.832], [3.641, 2.299, 19.02], [0.879, 5.445, 15.747], [0.545, 8.637, 23.258], [0.55, 4.824, 21.738], [9.236, 4.502, 18.345], [7.504, 0.032, 19.47], [2.302, 0.99, 21.244], [1.041, 7.555, 19.027], [3.835, 7.059, 16.403], [4.045, 3.384, 23.26], [5.859, 6.028, 19.157], [4.76, 0.101, 15.626], [9.303, 3.709, 21.445], [7.543, 0.947, 23.201], [0.495, 4.756, 19.44], [0.556, 6.196, 23.208], [0.548, 10.076, 21.731], [0.095, 3.67, 16.364], [2.304, 6.24, 21.252], [2.298, 8.964, 21.449], [9.299, 6.235, 21.254], [7.552, 6.195, 23.209], [6.4, 7.85, 18.83], [6.968, 9.289, 17.653], [5.798, 0.986, 21.245], [4.051, 8.633, 23.257], [5.801, 7.487, 22.836], [2.57, 5.127, 17.081], [5.84, 0.568, 17.484], [9.3, 7.492, 22.833], [4.044, 5.087, 19.579], [7.636, 5.11, 19.456], [5.798, 2.238, 22.829], [7.552, 4.825, 21.736], [4.05, 6.193, 23.213], [5.373, 5.793, 17.148], [9.048, 9.532, 17.844], [8.973, 1.633, 15.53], [4.474, 0.921, 13.792], [1.674, 7.37, 16.076], [4.075, 3.391, 17.31], [5.09, 2.918, 13.374], [8.647, 10.033, 14.492], [1.106, 8.395, 14.205], [0.602, 2.108, 12.588], [2.624, 9.866, 14.966], [5.984, 6.646, 13.216], [2.456, 5.946, 14.204], [5.513, 3.1, 15.456], [7.955, 4.548, 16.665], [7.723, 7.765, 16.384], [2.394, 0.826, 13.395], [1.87, 0.451, 16.372], [6.643, 2.27, 12.246], [7.17, 2.421, 16.613], [6.792, -0.161, 15.43], [0.399, 1.198, 17.37]]}, "run_times": ["melt and quench of 2 cells with the learned potential PET-MAD, 64 runs (164 atoms): 2,341 to 5,345 s each on 4 vCPUs (AMD EPYC, Intel Xeon).", "r²SCAN relaxation, 128 runs (164 atoms): 129 to 1,800 s each on 16 vCPUs (AMD EPYC, Intel Xeon).", "HSE06 single point, 4 runs (164 atoms): 453 to 1,175 s each on 16 vCPUs (AMD EPYC, Intel Xeon)."]}